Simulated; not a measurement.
{"formula": "KCaAl2F9", "space_group": "C222_1", "property": "electric field gradients and quadrupole couplings", "method": {"name": "r²SCAN", "program": "dft", "known_error": "In our tests on 74 crystals, 83 quadrupole couplings of various elements lay typically 10% from the measured ones, and within 25% four times in five, though small ones can be far off."}, "notes": ["The gradients are for atoms at rest. Vzz is the tensor's principal value of largest size. A coupling is the size of eQVzz/h, for the isotope's tabulated quadrupole moment Q (Stone, IAEA, INDC(NDS)-0833, 2021). A site's number counts its element's sites in the structure's order.", "The remaining notes are on the crystal's structure and ground state.", "The gap of a halide in r²SCAN is typically 25 to 35% too narrow, by our tests."], "caution": "Some of these results are doubtful; see the notes after them.", "structure": {"cell": {"a": 7.14, "b": 12.266, "c": 22.542}, "sites": [["K", "4b", 0, 0.0104, 0.25], ["K", "8c", 0.0179, 0.0242, 0.9166], ["Ca", "4a", 0.5186, 0, 0], ["Ca", "8c", 0.2445, 0.257, 0.6667], ["Al", "8c", -0.0041, 0.4908, 0.33], ["Al", "8c", 0.2277, 0.2486, 0.4967], ["Al", "8c", 0.2429, 0.2399, 0.3365], ["F", "4b", 0, 0.5189, 0.25], ["F", "8c", 0.0064, 0.4606, 0.0934], ["F", "8c", 0.0228, 0.2704, 0.0117], ["F", "8c", 0.0366, 0.1655, 0.3546], ["F", "8c", 0.0547, 0.1793, 0.8223], ["F", "8c", 0.0921, 0.3552, 0.3177], ["F", "8c", 0.0999, 0.3749, 0.848], ["F", "8c", 0.1842, 0.2202, 0.5731], ["F", "8c", 0.2215, 0.1988, 0.2608], ["F", "8c", 0.2224, 0.4489, 0.6646], ["F", "8c", 0.2156, 0.1066, 0.4802], ["F", "8c", 0.2315, 0.4325, 0.1785], ["F", "8c", 0.2348, 0.2232, 0.9164], ["F", "8c", 0.2494, 0.1087, 0.0097]], "relaxed_in": "r²SCAN", "starting_structure": "a measured one from the Crystallography Open Database"}, "values": {"sites": {"K1": {"Vzz_1e21_V_per_m2": 0.78, "asymmetry": 0.65, "isotope": "39K", "quadrupole_coupling_size_MHz": 1.14, "highest_NQR_line_MHz": 0.607}, "K2": {"Vzz_1e21_V_per_m2": -1.04, "asymmetry": 0.67, "isotope": "39K", "quadrupole_coupling_size_MHz": 1.52, "highest_NQR_line_MHz": 0.817}, "Ca1": {"Vzz_1e21_V_per_m2": 4.36, "asymmetry": 0.88, "isotope": "43Ca", "quadrupole_coupling_size_MHz": 4.31, "highest_NQR_line_MHz": 0.846}, "Ca2": {"Vzz_1e21_V_per_m2": 4.02, "asymmetry": 0.87, "isotope": "43Ca", "quadrupole_coupling_size_MHz": 3.96, "highest_NQR_line_MHz": 0.781}, "Al1": {"Vzz_1e21_V_per_m2": 1.46, "asymmetry": 0.85, "Vzz_axis": "towards a neighbouring F", "isotope": "27Al", "quadrupole_coupling_size_MHz": 5.18, "highest_NQR_line_MHz": 1.4}, "Al2": {"Vzz_1e21_V_per_m2": -1.52, "asymmetry": 0.7, "Vzz_axis": "towards a neighbouring F", "isotope": "27Al", "quadrupole_coupling_size_MHz": 5.39, "highest_NQR_line_MHz": 1.5}, "Al3": {"Vzz_1e21_V_per_m2": -1.57, "asymmetry": 0.64, "Vzz_axis": "towards a neighbouring F", "isotope": "27Al", "quadrupole_coupling_size_MHz": 5.58, "highest_NQR_line_MHz": 1.57}, "F1": {"Vzz_1e21_V_per_m2": 11.9, "asymmetry": 0.13}, "F2": {"Vzz_1e21_V_per_m2": 6.78, "asymmetry": 0.1}, "F3": {"Vzz_1e21_V_per_m2": 10.6, "asymmetry": 0.19}, "F4": {"Vzz_1e21_V_per_m2": 5.96, "asymmetry": 0.42}, "F5": {"Vzz_1e21_V_per_m2": 5.91, "asymmetry": 0.3}, "F6": {"Vzz_1e21_V_per_m2": 10.1, "asymmetry": 0.18}, "F7": {"Vzz_1e21_V_per_m2": 10.2, "asymmetry": 0.19}, "F8": {"Vzz_1e21_V_per_m2": 6.83, "asymmetry": 0.27}, "F9": {"Vzz_1e21_V_per_m2": 6.78, "asymmetry": 0.27}, "F10": {"Vzz_1e21_V_per_m2": 5.78, "asymmetry": 0.44}, "F11": {"Vzz_1e21_V_per_m2": 6.13, "asymmetry": 0.38}, "F12": {"Vzz_1e21_V_per_m2": 5.67, "asymmetry": 0.41}, "F13": {"Vzz_1e21_V_per_m2": 11.5, "asymmetry": 0.12}, "F14": {"Vzz_1e21_V_per_m2": 5.87, "asymmetry": 0.3}}}, "ground_state": {"method": "r²SCAN", "program": "dft", "energy_above_hull_meV_per_atom": 0, "magnetic_order": "none"}, "notes_on_the_results": {"notes": ["By Löwdin's projections, Al1's p orbital along the axis of Vzz holds 0.36 electrons, and the two across it 0.37 each on average; Al2's p orbital along the axis of Vzz holds 0.37 electrons, and the two across it 0.36 each on average; Al3's p orbital along the axis of Vzz holds 0.37 electrons, and the two across it 0.36 each on average. These counts move charge from anions to cations, so they compare only between sites with like neighbours, and to about 0.03 electron. In our tests an imbalance of under 0.2 electron followed the gradient poorly.", "Where the asymmetry is near 1, Vzz's sign and axis say little."]}, "run_times": {"this_property": ["r²SCAN single point with electric field gradients (78 atoms, 42 k-points): 55 s on 16 vCPUs (AMD EPYC).", "r²SCAN single point (78 atoms, 42 k-points): 2.1 min on 16 vCPUs (AMD EPYC).", "Together these used 49 vCPU-minutes."]}}